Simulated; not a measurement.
{"formula": "HfTi3As2P2", "space_group": "P3m1", "property": "plasma frequency and Fermi velocity", "method": {"name": "r²SCAN", "program": "The DFT code and BoltzTraP2 26.3.1", "known_error": "In our tests on 28 metals, its plasma frequencies missed the measured ones by 13% in the median and were mostly too high, most of all in the magnets Fe and FeSn, at 1.7 and 2.6 times the measured."}, "notes": ["BoltzTraP2 interpolated the bands from 182 irreducible k-points. The sums over the Fermi surface are at 300 K, without spin–orbit coupling. The plasma frequency is Drude's, unscreened. All electrons are taken to have one mean free path λ, which isn't calculated. Correlations that make electrons heavier are left out."], "values": {"plasma_frequency_eV": 2.49, "rms_fermi_velocity_1e5_m_per_s": 3.31, "resistivity_times_mean_free_path_1e-16_ohm_m2": 28.9, "lowest_plasma_frequency_eV": 1.9, "highest_plasma_frequency_eV": 2.74, "resistivity_times_mean_free_path_along_best_axis_1e-16_ohm_m2": 25.0, "resistivity_times_mean_free_path_along_worst_axis_1e-16_ohm_m2": 42.2}, "structure": {"cell": {"a": 3.599, "c": 12.033}, "sites": [["Hf", "1a", 0, 0, 0], ["Ti", "1a", 0, 0, 0.282], ["Ti", "1b", "1/3", "2/3", 0.4987], ["Ti", "1b", "1/3", "2/3", 0.7702], ["As", "1a", 0, 0, 0.6344], ["As", "1b", "1/3", "2/3", 0.1465], ["P", "1c", "2/3", "1/3", 0.3904], ["P", "1c", "2/3", "1/3", 0.8774]], "relaxed_in": "r²SCAN", "starting_structure": "a calculated one from the Open Quantum Materials Database"}, "ground_state": {"method": "r²SCAN", "program": "dft", "energy_above_hull_meV_per_atom": 5, "magnetic_order": "none"}, "notes_on_the_results": {"notes": ["The plasma frequency is 2.74 eV in the ab plane and 1.90 along c, with a root mean square of 2.49. On their own k-mesh, these sums have 0.37 states per eV and atom at the Fermi level.", "The resistivity times λ is 25.0 × 10⁻¹⁶ Ω m² in the ab plane and 42.2 along c, with a harmonic mean of 28.9."]}, "run_times": {"this_property": ["r²SCAN single point with band energies (8 atoms, 450 k-points, bands at 77 k-points): 30 s on 4 vCPUs (AMD EPYC).", "r²SCAN single point with band energies, 2 runs (8 atoms, 450 k-points): 15 s (bands at 320 k-points) and 20 s (bands at 182 k-points) on 16 vCPUs (AMD EPYC).", "BoltzTraP2, band interpolation and Boltzmann transport, 2 runs (8 atoms, 7 bands): 5 s (77 irreducible k-points) and 6 s (182 irreducible k-points) on 4 vCPUs (AMD EPYC).", "Together these used 12 vCPU-minutes."]}}